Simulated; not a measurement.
{"formula": "LiSrAl3N4", "space_group": "P-1", "property": "relaxed structure and ground state", "method": {"name": "RPBE", "program": "dft", "in_general": "The crystal is relaxed with density functional theory in a plane-wave PAW code, using RPBE, a GGA functional, with spin. DFT starts from a learned potential's guess (PET-MAD or PET-OMat) where that lies near the starting structure, and from the starting structure too where the guess goes far. A few collinear magnetic orders are tried wherever a moment survives, and the relaxation keeps the starting symmetry unless such an order lowers it. All this is at 0 K, for perfectly ordered crystals, without zero-point energy, spin–orbit coupling, a Hubbard U or long-range dispersion forces."}, "values": {"volume_Å3_per_atom": 12.02, "density_g_per_cm3": 3.55, "formation_energy_eV_per_atom": -0.987, "band_gap_eV": 2.98, "least_direct_gap_eV": 3.21, "magnetic_order": "none"}, "structure": {"cell": {"a": 5.928, "b": 7.592, "c": 10.068, "alpha": 83.69, "beta": 76.84, "gamma": 79.61}, "sites": [["Li", "2i", 0.0296, 0.1719, 0.3897], ["Li", "2i", 0.2856, 0.3219, 0.8555], ["Sr", "2i", 0.4743, 0.1167, 0.129], ["Sr", "2i", 0.4949, 0.3661, 0.3738], ["Al", "2i", 0.0303, 0.9389, 0.1244], ["Al", "2i", 0.0525, 0.4537, 0.6235], ["Al", "2i", 0.0655, 0.7039, 0.8668], ["Al", "2i", 0.3229, 0.0567, 0.6005], ["Al", "2i", 0.3239, 0.5602, 0.1018], ["Al", "2i", 0.3313, 0.7907, 0.3526], ["N", "2i", 0.1118, 0.4184, 0.2194], ["N", "2i", 0.1257, 0.1452, 0.9964], ["N", "2i", 0.1513, 0.6312, 0.4714], ["N", "2i", 0.1608, 0.9095, 0.7389], ["N", "2i", 0.3, 0.7908, 0.1681], ["N", "2i", 0.3312, 0.295, 0.6433], ["N", "2i", 0.3361, 0.0215, 0.4125], ["N", "2i", 0.3505, 0.5694, 0.9073]], "relaxed_in": "RPBE", "starting_structure": "a calculated one from the Materials Project", "before_relaxation": {"space_group": "P-1", "cell": {"a": 5.885, "b": 7.531, "c": 9.998, "alpha": 83.58, "beta": 76.82, "gamma": 79.55}, "sites": [["Li", "2i", 0.0327, 0.1745, 0.3875], ["Li", "2i", 0.2906, 0.3201, 0.8559], ["Sr", "2i", 0.4762, 0.1165, 0.1283], ["Sr", "2i", 0.4975, 0.3653, 0.3737], ["Al", "2i", 0.0309, 0.9382, 0.1246], ["Al", "2i", 0.052, 0.4543, 0.6234], ["Al", "2i", 0.0642, 0.7037, 0.867], ["Al", "2i", 0.3211, 0.0572, 0.6], ["Al", "2i", 0.3244, 0.559, 0.1023], ["Al", "2i", 0.3319, 0.7915, 0.3521], ["N", "2i", 0.1137, 0.4163, 0.2202], ["N", "2i", 0.1263, 0.1449, 0.9961], ["N", "2i", 0.1512, 0.6319, 0.4711], ["N", "2i", 0.1591, 0.9097, 0.7389], ["N", "2i", 0.302, 0.7906, 0.1673], ["N", "2i", 0.3308, 0.2953, 0.644], ["N", "2i", 0.338, 0.0226, 0.4116], ["N", "2i", 0.3492, 0.5691, 0.9077]]}}, "notes_on_the_results": {"notes": ["Relaxed LiSrAl₃N₄: space group P-1, 36 atoms in the primitive cell, 12.02 Å³ per atom, 3.55 g/cm³", "Neighbours: Li1 and Li2 have 4 N (3 at 2.01 to 2.13 and 1 at 2.42 to 2.43 Å) [LiN₄, with angles of 87 to 123°]. Sr1 and Sr2 have 8 N at 2.67 to 3.05 Å [SrN₈ cube]. Al1 and Al4 have 4 N at 1.88 to 1.99 Å and 2 Al at 2.65 to 2.68 Å [AlN₄, with angles of 93 to 119°]. Al2, Al3, Al5 and Al6 have 4 N at 1.90 to 2.00 Å and 1 Al at 2.68 to 2.69 Å [AlN₄, with angles of 93 to 119°]. N1 and N5 have 3 Al at 1.89 to 1.92 Å, 1 Li at 2.42 to 2.43 Å and 2 Sr at 2.80 to 3.05 Å. N2, N3, N4, N6, N7 and N8 have 3 Al at 1.88 to 2.00 Å, 1 Li at 2.01 to 2.13 Å and 2 Sr at 2.67 to 2.94 Å. The shortest Li–Al distance is 2.76 Å, Sr–Al 3.14 Å, Sr–Sr 3.23 Å, Li–Li 3.25 Å and Li–Sr 3.27 Å.", "Formation energy: −0.987 eV per atom, from bcc Li (space group Im-3m), fcc Sr (space group Fm-3m, ferromagnetic in RPBE, unlike the real metal), fcc Al (space group Fm-3m) and N₂ molecules.", "Magnetism: no moments survive from a start with parallel spins.", "Band gap (RPBE): 2.98 eV, indirect, from a point near k = (0.12, 0.33, 0.49) to the zone-boundary point k = (0.5, 0.5, 0.5). The least direct gap is 3.21 eV, at a point near k = (0.21, 0.4, 0.54). Here k is in the reciprocal axes of the conventional cell."]}, "run_times": {"this_calculation": ["The learned potential PET-MAD, first guess at the structure, which DFT may not use (36 atoms): 16 s on 4 vCPUs (AMD EPYC).", "RPBE single point, 2 runs (36 atoms): 7 s (24 k-points, spin-polarised) and 19 s (100 k-points) on 16 vCPUs (AMD EPYC).", "RPBE relaxation (36 atoms, 24 k-points, 6 steps): 12 s on 16 vCPUs (AMD EPYC).", "RPBE single point with band energies, 3 runs (36 atoms, 24 k-points): from 8 s (bands at 15 k-points) to 59 s (bands at 113 k-points) on 16 vCPUs, summing to 90 s.", "Together these used 35 vCPU-minutes."]}}